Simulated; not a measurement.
{"formula": "LiBa2CoH6", "space_group": "P-3m1", "property": "electric field gradients and quadrupole couplings", "method": {"name": "r²SCAN", "program": "dft", "known_error": "In our tests on 74 crystals, none a known magnet or with a U, 83 quadrupole couplings lay typically 10% from the measured ones, but small ones can be far off, and in four salts with nearly degenerate d orbitals Fe's Mössbauer splittings were mostly 1.6 to 3 times too large."}, "notes": ["The gradients are for atoms at rest. Vzz is the tensor's principal value of largest size. A coupling is the size of eQVzz/h, for the isotope's tabulated quadrupole moment Q (Stone, IAEA, INDC(NDS)-0833, 2021).", "The gradients are those of the magnetic state, whose order, uneven filling of the orbitals or slight distortion can give a site a gradient or an asymmetry that the structure's symmetry forbids. Where it makes a site's atoms differ, the largest is given. An NQR line leaves out the hyperfine field of that order, which would split it.", "Our tests had no ²H.", "The remaining notes are on the crystal's structure and ground state.", "r²SCAN can choose the wrong magnetic order, or give one to a crystal that really has none.", "r²SCAN puts the magnetic metals Cr, Fe and Co too low in energy beside many of their compounds, so this crystal's energy above the hull may be too high."], "caution": "The crystal's structure or ground state is in some doubt; see the notes after the results.", "values": {"sites": {"Li": {"Vzz_1e21_V_per_m2": -0.183, "asymmetry": 0.01, "isotope": "7Li", "quadrupole_coupling_size_MHz": 0.177, "highest_NQR_line_MHz": 0.088}, "Ba": {"Vzz_1e21_V_per_m2": 6.87, "asymmetry": 0.04, "isotope": "137Ba", "quadrupole_coupling_size_MHz": 39.2, "highest_NQR_line_MHz": 19.6}, "Co": {"Vzz_1e21_V_per_m2": 0.093, "asymmetry": 0.21, "Vzz_axis": "at right angles to c", "isotope": "59Co", "quadrupole_coupling_size_MHz": 0.943, "highest_NQR_line_MHz": 0.201}, "H": {"Vzz_1e21_V_per_m2": 0.27, "asymmetry": 0.28, "isotope": "2H", "quadrupole_coupling_size_MHz": 0.018, "highest_NQR_line_MHz": 0.015}}}, "structure": {"cell": {"a": 5.563, "c": 4.706}, "sites": [["Li", "1a", 0, 0, 0], ["Ba", "2d", "1/3", "2/3", 0.2586], ["Co", "1b", 0, 0, 0.5], ["H", "6i", 0.1501, 0.8499, 0.721]], "relaxed_in": "r²SCAN", "starting_structure": "a calculated one from the Alexandria database"}, "ground_state": {"method": "r²SCAN", "program": "dft", "energy_above_hull_meV_per_atom": 25, "magnetic_order": "antiferromagnetic"}, "notes_on_the_results": {"notes": ["By Löwdin's projections, Co's d orbitals hold 7.89 electrons, and dxy + dx²−y² − (dxz + dyz)/2 − dz² is +0.01, with z along the axis of Vzz. These counts move charge from anions to cations, so they compare only between sites with like neighbours, and to about 0.03 electron. A positive imbalance makes Vzz more positive, but uneven p orbitals, which aren't counted, often outweigh it.", "The remaining notes are on the crystal's structure and ground state.", "A non-collinear magnetic order, of which none was calculated, is likely to be lower.", "Without a U, the gap in r²SCAN of a compound with moments on an open d shell can be several times too narrow."]}, "run_times": {"this_property": ["r²SCAN single point with electric field gradients (20 atoms, 150 k-points, spin-polarised): 12 s on 16 vCPUs (AMD EPYC).", "r²SCAN single point (20 atoms, 150 k-points, spin-polarised): 12 s on 16 vCPUs (AMD EPYC).", "Together these used 6.4 vCPU-minutes."]}}